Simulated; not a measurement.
{"formula": "Sc4Sb2AsS", "space_group": "P2/m", "property": "plasma frequency and Fermi velocity", "method": {"name": "r²SCAN", "program": "The DFT code and BoltzTraP2 26.3.1", "known_error": "In our tests on 28 metals, its plasma frequencies missed the measured ones by 13% in the median and were mostly too high, most of all in the magnets Fe and FeSn, at 1.7 and 2.6 times the measured."}, "notes": ["BoltzTraP2 interpolated the bands from 852 irreducible k-points. The sums over the Fermi surface are at 300 K, without spin–orbit coupling. The plasma frequency is Drude's, unscreened. All electrons are taken to have one mean free path λ, which isn't calculated. Correlations that make electrons heavier are left out."], "values": {"plasma_frequency_eV": 3.57, "rms_fermi_velocity_1e5_m_per_s": 6.07, "resistivity_times_mean_free_path_1e-16_ohm_m2": 23.6, "lowest_plasma_frequency_eV": 3.3, "highest_plasma_frequency_eV": 3.73, "resistivity_times_mean_free_path_along_best_axis_1e-16_ohm_m2": 21.9, "resistivity_times_mean_free_path_along_worst_axis_1e-16_ohm_m2": 26.4}, "structure": {"cell": {"a": 6.836, "b": 3.951, "c": 6.942, "beta": 109.17}, "sites": [["Sc", "2m", 0.2434, 0, 0.728], ["Sc", "2n", 0.2573, 0.5, 0.2719], ["Sb", "1a", 0, 0, 0], ["Sb", "1e", 0.5, 0.5, 0], ["As", "1f", 0, 0.5, 0.5], ["S", "1g", 0.5, 0, 0.5]], "relaxed_in": "r²SCAN", "starting_structure": "a calculated one from the Alexandria database"}, "ground_state": {"method": "r²SCAN", "program": "dft", "energy_above_hull_meV_per_atom": 44, "magnetic_order": "none"}, "notes_on_the_results": {"notes": ["The plasma frequency is 3.73 eV along b, 3.65 at 2° from a and 3.30 at 2° from the normal to the ab plane, with a root mean square of 3.57. On their own k-mesh, these sums have 0.29 states per eV and atom at the Fermi level.", "The resistivity times λ is 21.9 × 10⁻¹⁶ Ω m² along b, 22.9 at 3° from a and 26.4 at 3° from the normal to the ab plane, with a harmonic mean of 23.6."]}, "run_times": {"this_property": ["r²SCAN single point with band energies, 5 runs (8 atoms, 250 k-points): from 10 s (bands at 126 k-points) to 17 s (bands at 852 k-points) on 16 vCPUs (AMD EPYC), summing to 62 s.", "BoltzTraP2, band interpolation and Boltzmann transport, 3 runs (8 atoms, 6 bands): from 3 s (126 irreducible k-points) to 5 s (852 irreducible k-points) on 4 vCPUs (Intel Xeon), summing to 11 s.", "Together these used 17 vCPU-minutes."]}}